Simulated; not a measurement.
{"material": "amorphous Ge₂₆Se₅₇S₁₇", "nominal_atomic_percent": {"Ge": 26.0, "S": 17.0, "Se": 57.0}, "how_its_cells_were_made": "A learned potential (a NEP) cooled 6 melts of about 100 atoms (starting temperature 1200 K) at 0.7 K/ps, under 0.3 GPa, and another, PET-MAD, annealed them. VASP, in r²SCAN+rVV10 without spin, then relaxed each glass's atoms and volume at 0 K. The melts were cooled under a load, which was chosen to bring six trial glasses near their measured densities. So fast a quench leaves more disorder than a real glass has, and the composition may really crystallise or unmix.", "cell": "Number 4 of 6. One cell's values scatter about the glass's.", "atoms_in_the_cell": {"Ge": 26, "S": 17, "Se": 57}, "structure": {"method": "A learned potential's quench, last relaxed in r²SCAN+rVV10 by our DFT code.", "cubic_cell_side_angstrom": 14.313, "positions_angstrom": {"Ge": [[3.98, 4.56, 0.93], [13.59, 7.97, 8.65], [11.38, 3.31, 0.51], [2.1, 1.38, 7.81], [2.43, 13.41, 10.66], [7.58, 3.07, 10.05], [5.4, 2.99, 13.12], [0.76, 6.13, 5.84], [13.23, 4.39, 3.16], [13.87, 13.71, 5.34], [9.0, 6.13, 9.62], [2.68, 7.46, 13.19], [6.8, 9.21, 9.41], [6.77, 0.35, 1.26], [4.3, 11.44, 8.08], [4.54, 13.56, 6.06], [10.26, 13.46, 6.66], [0.77, 6.19, 10.54], [3.69, 5.31, 4.2], [0.23, 13.62, 1.95], [0.59, 13.39, 13.04], [1.1, 10.53, 0.49], [10.3, 9.2, 9.03], [9.06, 2.63, 6.8], [13.07, 10.76, 3.21], [10.51, 1.12, 9.79]], "S": [[1.36, 8.11, 9.49], [7.76, 2.87, 3.51], [0.65, 6.69, 12.73], [6.18, 9.51, 4.17], [11.98, 2.62, 2.58], [13.04, 6.04, 9.66], [5.86, 13.01, 7.8], [0.83, 3.14, 8.58], [3.22, 3.19, 13.66], [3.45, 3.55, 2.84], [13.96, 11.39, 13.34], [12.58, 12.6, 2.08], [6.15, 9.01, 2.26], [14.25, 0.63, 0.19], [3.03, 11.94, 6.33], [9.08, 4.41, 11.03], [5.22, 9.43, 7.81]], "Se": [[8.79, 1.29, 2.2], [6.07, 9.73, 11.63], [8.6, 10.85, 9.16], [11.36, 6.71, 1.31], [14.24, 9.06, 1.93], [11.84, 1.36, 11.79], [4.92, 0.55, 2.72], [11.16, 13.31, 8.88], [3.08, 11.21, 10.05], [13.47, 7.83, 6.29], [8.26, 8.19, 1.85], [2.11, 12.19, 1.84], [4.17, 6.64, 11.57], [11.89, 6.32, 3.56], [14.09, 11.34, 5.29], [5.8, 13.12, 4.08], [8.91, 8.85, 14.04], [10.04, 7.79, 10.91], [9.78, 5.07, 0.76], [3.46, 6.86, 1.02], [5.94, 5.95, 3.67], [8.5, 12.4, 13.42], [2.96, 9.79, 13.5], [0.81, 0.67, 3.78], [3.57, 0.82, 9.57], [6.39, 7.45, 5.33], [10.1, 10.89, 14.17], [7.15, 3.66, 7.81], [8.24, 0.83, 10.33], [10.36, 5.93, 7.65], [1.76, 3.99, 10.44], [9.27, 3.85, 4.71], [0.09, 13.82, 10.78], [3.64, 1.45, 5.95], [7.0, 12.33, 0.93], [10.27, 1.56, 13.62], [9.83, 8.12, 6.96], [0.3, 4.86, 1.27], [3.72, 4.51, 6.42], [13.37, 3.96, 13.74], [10.99, 9.64, 3.38], [11.02, 2.8, 8.15], [0.07, 0.16, 7.55], [6.09, 7.59, 12.55], [6.32, 4.46, 0.39], [14.13, 3.95, 5.36], [8.32, 0.45, 6.35], [5.42, 3.51, 10.82], [2.5, 6.23, 7.45], [6.25, 0.8, 13.3], [6.85, 6.88, 8.93], [9.57, 11.46, 3.69], [11.64, 0.17, 5.05], [2.96, 13.43, 12.97], [12.52, 10.02, 9.23], [9.23, 11.38, 6.02], [1.88, 6.83, 3.87]]}}, "density": {"method": "The volume that VASP's r²SCAN+rVV10 gave after the learned potential's quench.", "known_error": "It was about 4% under the measured density in 32 chalcogenide glasses and films.", "g_per_cm3": 3.93}, "thermal_conductivity": {"method": "Calculated by the harmonic theory of Allen and Feldman, in r²SCAN+rVV10 without spin, by our plane-wave PAW DFT code. That relaxed the cell's atoms again at its volume, to 0.003 eV/Å, and found its force constants by perturbation theory, at 300 eV and Γ. They were interpolated to 4×4×4 wavevectors, with the long-ranged forces of the Born charges. A mode's diffusivity sums its couplings to the others by the heat flux, and we gave that sum's delta function a Gaussian's standard deviation of 0.45 meV, which is four spacings of the lower half of the modes. The modes have Bose–Einstein statistics, and the structure is frozen at every temperature. Anharmonicity, the long free paths of sound waves, any electrons' heat and a film's interfaces are left out.", "known_error": "It usually reads low, and it failed its check on changes. For about 35 chalcogenide glasses and films at room temperature, it gave a median of about 0.75 of the measured value, and 0.6 to 1.15 for eight in ten. Most bulk selenides read about 0.7, as did Ge₂Sb₂Te₅, the best-measured film, while one laboratory's films and two Te-rich glasses mostly read high. It followed the changes among bulk Ge–Ga–Se glasses, but among like tellurides it did worse than assuming none. Other temperatures are unchecked, and many such glasses soften or crystallise below 600 K.", "at_300_k_w_per_m_k": 0.154, "along_x_y_and_z_at_300_k_w_per_m_k": [0.132, 0.139, 0.191], "by_temperature_w_per_m_k": {"100 K": 0.137, "150 K": 0.146, "200 K": 0.15, "250 K": 0.153, "300 K": 0.154, "400 K": 0.155, "500 K": 0.156, "600 K": 0.156}}, "dielectric_response": {"method": "Perturbation theory in r²SCAN+rVV10 by our DFT code, on one shifted k-point, with the ions' part from the harmonic modes at Γ. One soft mode can dominate that part in a cell.", "known_error": "These weren't checked against measurements, and defect levels in a quenched cell's gap can inflate them. In 99 chalcogenide cells the electronic constant was a median 6% above that of a method in VASP, and the static one 9%.", "electronic_dielectric_constant": 6.1, "static_dielectric_constant": 7.89, "mean_born_charges_e": {"Ge": 2.5, "S": -1.15, "Se": -0.8}}, "run_times": ["r²SCAN+rVV10 relaxation, perturbation theory with a field and Allen–Feldman sums in our DFT code (100 atoms): 965 s on 16 vCPUs (AMD EPYC)."]}